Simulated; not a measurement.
{"formula": "CsThS2F", "space_group": "P2_1/m", "property": "spin–orbit splittings at the band edges", "method": {"name": "r²SCAN with spin–orbit coupling", "program": "dft", "known_error": "In our tests on 11 semiconductors with no atom heavier than tellurium, r²SCAN's split-off energies were typically 5% under the measured ones (in Carrier and Wei, arXiv:cond-mat/0403409), while its gaps are usually too narrow, and its spin splittings have had only one test against measurement (Sakano et al., arXiv:1205.3005)."}, "notes": ["The bands, and so the gap, were made self-consistent with spin–orbit coupling, with no atom moved.", "The crystal has an inversion, which with time reversal keeps every level twofold, so no band's spins are split.", "Coordinates of k are in the reciprocal axes of the conventional cell.", "The remaining notes are on the crystal's structure and ground state.", "The gap in r²SCAN+rVV10 is typically 20 to 30% too narrow, by our tests."], "structure": {"cell": {"a": 8.255, "b": 4.214, "c": 9.334, "beta": 107.63}, "sites": [["Cs", "2e", 0.2134, 0.25, 0.3045], ["Th", "2e", 0.3184, 0.25, 0.8218], ["S", "2e", 0.6739, 0.25, 0.9691], ["S", "2e", 0.6729, 0.25, 0.3649], ["F", "2e", 0.0432, 0.25, 0.7702]], "relaxed_in": "r²SCAN+rVV10", "starting_structure": "a calculated one from the Alexandria database"}, "values": {"r²SCAN_gap_without_the_coupling_eV": 3.39, "r²SCAN_gap_with_the_coupling_eV": 3.37, "valence_top_at": "Γ", "conduction_bottom_at": "zone-boundary point k = (0.5, 0, 0)", "valence_spin_splitting_meV": 0, "valence_spin_splitting_coefficient_α_eV_Å": 0, "conduction_spin_splitting_meV": 0, "conduction_spin_splitting_coefficient_α_eV_Å": 0}, "ground_state": {"method": "r²SCAN+rVV10", "program": "dft", "energy_above_hull_meV_per_atom": 37, "magnetic_order": "none"}, "notes_on_the_results": {"notes": ["Without the coupling, neither edge is a threefold level that lies clear of the other bands, so no split-off energy is given."]}, "run_times": {"this_property": ["r²SCAN single point, 2 runs (10 atoms): 11 s (32 k-points) and 21 s (140 k-points) on 4 vCPUs (Intel Xeon).", "r²SCAN single point with band energies (10 atoms, 32 k-points, bands at 88 k-points): 19 s on 16 vCPUs (Intel Xeon).", "r²SCAN single point with band energies, 2 runs (10 atoms, 32 k-points): 10 s (bands at 10 k-points) and 13 s (bands at 39 k-points) on 4 vCPUs.", "r²SCAN+SOC single point with band energies (10 atoms, 32 k-points, with a search for the band edges over many further k-points): 12 s on 16 vCPUs (Intel Xeon).", "Together these used 12 vCPU-minutes."]}}